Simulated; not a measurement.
{"formula": "LiLaSb2", "space_group": "P4/nmm", "property": "Bader charges", "method": {"name": "r²SCAN+rVV10, with Bader's analysis of the density", "program": "our DFT code", "known_error": "In our tests on over 100 crystals, our DFT code's and VASP's mean charges of an element differed by 0.01 e in the median, and by about 0.3 e at most, in perchlorates, where our DFT code's match a calculation with all the electrons."}, "notes": ["Sites are numbered by element in the order of the structure's list, and are given only where an element's atoms differ by 0.05 e or more.", "A Bader charge is not an oxidation state: in a salt it's usually smaller, and in an alloy it also counts how the atoms share the space.", "Our own script averages the atoms' charges, and gives any maximum of the density on a bond between two like atoms of a non-metal or metalloid to those atoms.", "Electrons between the atoms, as in an electride, count as an atom's unless the density has a maximum there.", "The values leave out spin–orbit coupling."], "structure": {"origin_choice": 2, "cell": {"a": 4.35, "c": 11.205}, "sites": [["Li", "2a", 0.75, 0.25, 0], ["La", "2c", 0.25, 0.25, 0.2629], ["Sb", "2b", 0.75, 0.25, 0.5], ["Sb", "2c", 0.25, 0.25, 0.8422]], "relaxed_in": "r²SCAN+rVV10", "starting_structure": "a calculated one from the Open Quantum Materials Database"}, "values": {"mean_charges_e": {"Li": 0.85, "La": 1.54, "Sb": -1.2}, "charges_of_unlike_sites_e": {"Sb1": -0.54, "Sb2": -1.86}, "mean_basin_volumes_Å3": {"Li": 3.8, "La": 23.9, "Sb": 39.2}}, "ground_state": {"method": "r²SCAN+rVV10", "program": "our DFT code", "energy_above_hull_meV_per_atom": 0, "magnetic_order": "none"}, "run_times": {"this_property": ["Our DFT code, r²SCAN+rVV10 single point with Bader charges (8 atoms, 384 k-points): 31 s on 4 vCPUs (Intel Xeon)."]}}